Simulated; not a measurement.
{"property": "core-level binding energies and their shifts (XPS)", "surface": "α-cristobalite SiO₂(101) with 4.9 single silanols per nm²", "species": "AlMe2F (fluorodimethylaluminium), adsorbed whole. Its Al is bonded to 1 O of the surface. It accepts 2 hydrogen bonds.", "structure_from": "r²SCAN+rVV10 in our DFT code relaxed it, after a search with a learned potential. It's the lowest structure found in which the adsorbate stays whole, and its reactions, which may lead lower, weren't searched for. In that functional it lies at -1.60 eV from the clean slab and the free adsorbate.", "series": ["Core levels after adsorption of compounds of Al on α-cristobalite SiO₂(101) with 4.9 single silanols per nm², changing the ligands", "Core levels after adsorption of AlMe2F on the metals, nitrides and oxides that meet in selective deposition, changing the surface"], "slab": "The slab was cut from the bulk crystal, with two sheets of tetrahedra. Its lowest layers are held at the bulk's places, and their cut bonds are capped with H. Its top was annealed with the learned potential PET-MAD-S 1.6, and r²SCAN+rVV10 then chose among several forms. Here its cell has 64 O, 32 Si, 22 H, Al, 2 C and F in all, on 1.63 nm², which makes 0.61 of the added species per nm².", "definition": "A binding energy is the energy that takes one electron out of that atom's core shell, with the other electrons relaxed and the nuclei held, as in the main line of an X-ray photoelectron spectrum (XPS). It counts from the clean face's vacuum level, with the substrate's own lines held where they are on the clean face, as spectra are aligned in practice. A measured spectrum counts from the sample's Fermi level, and so lies several eV lower, so it's the distances between the lines here, the substrate's included, that compare with one. A shift is this line less the other, so that a positive one is a higher binding energy. Its initial-state part is the change in the depth of the shell's Kohn–Sham level without a hole, and its final-state part is the rest, which is negative where the hole is better screened. Satellites, multiplets and vibrations are left out.", "method": "Plane-wave PAW DFT in VASP 6.6.1, in r²SCAN, HSE06 and PBEsol, all on that one structure, with a cutoff of 450 eV, real-space projectors, Gaussian smearing of 0.05 eV, the Γ point, and the Coulomb kernel cut off across the vacuum. The PAW files are O, Si_GW, H, Al_GW, C and F. Each energy is the difference of two self-consistent total energies, with and without the hole (ΔSCF). The hole is spherical and has no spin, and the rest of the core is frozen. The runs have no spin. The electron leaves the slab. Our own classical correction turns the thin slab, with a hole in every cell, into a thick solid with one hole. It treats the hole as a charge in a layered dielectric (after Komsa and Pasquarello, Phys. Rev. Lett. 110, 095505, 2013), whose permittivity is the slab's own answer to a field in r²SCAN. With a hole the bands' fillings are held, with few or no empty bands, so VASP's warnings of too few bands and of their order are expected. The energy is minimised until a step gains under 3 meV, or for at most 16 steps (twice, if those still gain over 30), in PBEsol from the ground state's orbitals, and then in each other functional from the last one's. That aims at the state which grows out of the ground state, though where the hole pulls an empty level down, electrons can drift into it. Charges are Bader's, from critic2, and count the hole's own. They're only a rough guide to a shift, since a hole makes its atom's basin swell, and the border between two atoms of one element moves easily. So a species' gain of Bader electrons overstates what the hole draws from the slab, most of all where its atom is bonded to the surface. A bond here is a distance within about 0.4 Å of the sum of two covalent radii.", "scale": "The calculation gives only differences, so each functional is made to match one measured line of each element, which no shift depends on: Al 2p3/2 at 72.7 eV from the Fermi level in aluminium (as given by Preobrajenski et al., 2021), with HSE06 made to match r²SCAN on AlCl3 gas instead; F 1s at 694.31 eV in HF gas (as given by Beach, 1985); C 1s at 290.84 eV in CH4 gas (as given by Wang and Chong, 2025); O 1s at 539.9 eV in H2O gas (as given by Ozaki et al., 2016); Si 2p3/2 at 107.1 eV in SiH4 gas (our estimate from the 107.3 eV that Ozaki et al., 2016 give for Si 2p, which we take for the doublet's centre). ", "known_errors": "Our lab check was on OH, water and small molecules on oxides, half of them on TiO₂. r²SCAN missed 14 measured shifts between two lines of one element in one sample by 0.30 eV on average, or 11% of their mean size (HSE06 by 0.31 eV and PBEsol by 0.29 eV), and by 1.1 at most, and had the right sign in 14 of the 14 of 0.2 eV or more. It missed 4 distances between lines of unlike elements by 0.34 eV on average, or 0.16% (HSE06 by 0.26 eV and PBEsol by 0.53 eV), and by 0.5 at most. That met our own marks. It had no case like this one, with such a species on this sort of substrate, so these values' errors may be larger. The scale of Al is set in a metallic crystal, and carries over to other materials less well. On such scales r²SCAN's binding energies of gases were off from measurements by -0.1 to +0.1 eV for Sn, -1.2 to -0.3 eV for Ti, -1.1 to -0.3 eV for Cr, +0.3 to +0.4 eV for Fe and +0.2 to +0.9 eV for Co (at most 0.3%), and no other element was tested. A distance between such a line and another element's has that error too, and shifts between like compounds should be surer. On the molecules by which we chose the PAW files, r²SCAN's shifts differed on average from those of all-electron PySCF, whose whole core relaxes, by 0.15 eV for Al (6%; 6 molecules; 0.09 eV in the final-state part alone), 0.03 eV for F (3%; 8 molecules; 0.01 eV in the final-state part alone), 0.05 eV for C (1%; 10 molecules; 0.03 eV in the final-state part alone), 0.03 eV for O (2%; 8 molecules; 0.05 eV in the final-state part alone) and 0.18 eV for Si (7%; 6 molecules; 0.11 eV in the final-state part alone). In tests on a few insulators and semiconductors, a line moved by 0.03 eV on average and 0.16 at most with the holes twice as far apart, at the same coverage (21 holes, in PBEsol); by 0.03 eV on average and 0.10 at most with a thicker slab (9 holes, in PBEsol); by 0.01 eV on average and 0.08 at most with a finer k-mesh (15 holes, in PBEsol); by 0.03 eV on average and 0.13 at most with a cutoff of 600 eV and exact projectors (9 holes, in r²SCAN). Between our thin slabs of one compound, the distance of the substrate's own lines from each other varies by up to about 0.4 eV (0.7 in SrTiO₃). No shift of a surface species from a free molecule was checked against measurements, and such a one also has the error of the face's vacuum level. The lines are for this coverage, and include the field of the species in the other cells. In three PBEsol tests outside metals, a quarter of the coverage moved a line by 0.14 to 0.37 eV, or 14 to 27% of the species' change to the vacuum level. A line also depends on its structure: bonds 0.02 Å shorter moved one molecule's Hf 4f by 0.22 eV.", "substrate": {"about": "Its own lines are of a hole on one atom near the clean slab's middle, which is only 4 Å under its outermost atoms, moved by their initial-state shifts to the mean of that element's atoms there.", "binding_energy_eV": {"Si 2p3/2": {"r²SCAN": 108.64, "HSE06": 108.69, "PBEsol": 108.4}, "O 1s": {"r²SCAN": 537.97, "HSE06": 537.95, "PBEsol": 537.94}}, "electronic_permittivity_in_the_slab's_middle_in_r²SCAN": 2.2, "change_of_the_vacuum_level_from_the_clean_face's_in_r²SCAN_eV": 0.11}, "lines": [{"line": "Al 2p3/2", "atom": "Al1", "which_is": "Al in AlMe2F, bonded to F and 2 C, and to O of the surface", "atoms_like_it_with_itself": 1, "bond_lengths_ang": {"F": [1.74], "C": [1.94, 1.95], "surface O": [1.95]}, "height_over_the_clean_face's_outermost_heavy_atom_ang": 1.6, "binding_energy_eV": {"r²SCAN": 79.32, "HSE06": 79.28, "PBEsol": 79.19}, "shifts": [{"from": "free AlMe2F's Al bonded to F and 2 C", "eV": {"r²SCAN": -1.15, "HSE06": -1.18, "PBEsol": -1.21}, "initial-state_part_in_r²SCAN_eV": -0.22, "final-state_part_in_r²SCAN_eV": -0.93}], "in_r²SCAN": {"bader_charge_without_and_with_the_hole_e": [2.36, 2.57], "species'_gain_of_bader_electrons_with_the_hole": 0.13, "correction_for_the_hole's_images_already_included_eV": 2.25}}, {"line": "F 1s", "atom": "F2", "which_is": "F in AlMe2F, bonded to Al", "atoms_like_it_with_itself": 1, "bond_lengths_ang": {"Al": [1.74]}, "hydrogen_bonds": ["accepted from O, 1.68 Å from the H", "accepted from O, 1.76 Å from the H"], "height_over_the_clean_face's_outermost_heavy_atom_ang": 1.0, "binding_energy_eV": {"r²SCAN": 691.17, "HSE06": 691.06, "PBEsol": 691.15}, "shifts": [{"from": "free AlMe2F's F bonded to Al", "eV": {"r²SCAN": -0.18, "HSE06": -0.21, "PBEsol": -0.21}, "initial-state_part_in_r²SCAN_eV": 0.87, "final-state_part_in_r²SCAN_eV": -1.05}], "in_r²SCAN": {"bader_charge_without_and_with_the_hole_e": [-0.87, -0.04], "species'_gain_of_bader_electrons_with_the_hole": 0.1, "correction_for_the_hole's_images_already_included_eV": 2.18}}, {"line": "C 1s", "atom": "C3", "which_is": "C in AlMe2F, bonded to 3 H and Al", "atoms_like_it_with_itself": 2, "bond_lengths_ang": {"H": [1.09, 1.09, 1.1], "Al": [1.95]}, "height_over_the_clean_face's_outermost_heavy_atom_ang": 1.5, "binding_energy_eV": {"r²SCAN": 288.8, "HSE06": 288.83, "PBEsol": 288.86}, "shifts": [{"from": "free AlMe2F's C bonded to 3 H and Al", "eV": {"r²SCAN": -1.14, "HSE06": -1.15, "PBEsol": -1.17}, "initial-state_part_in_r²SCAN_eV": -0.44, "final-state_part_in_r²SCAN_eV": -0.7}], "in_r²SCAN": {"bader_charge_without_and_with_the_hole_e": [-0.77, -1.36], "species'_gain_of_bader_electrons_with_the_hole": 0.06, "correction_for_the_hole's_images_already_included_eV": 2.24}}, {"line": "O 1s", "atom": "O4", "which_is": "surface O bonded to H and Si, and to Al of the species", "atoms_like_it_with_itself": 1, "bond_lengths_ang": {"H": [0.97], "Si": [1.68], "species Al": [1.95]}, "height_over_the_clean_face's_outermost_heavy_atom_ang": 0.1, "binding_energy_eV": {"r²SCAN": 540.02, "HSE06": 540.0, "PBEsol": 539.89}, "shifts": [{"from": "the substrate's own line", "eV": {"r²SCAN": 2.04, "HSE06": 2.05, "PBEsol": 1.95}, "initial-state_part_in_r²SCAN_eV": 1.66, "final-state_part_in_r²SCAN_eV": 0.38}], "in_r²SCAN": {"bader_charge_without_and_with_the_hole_e": [-1.54, -0.93], "correction_for_the_hole's_images_already_included_eV": 2.09}}], "agreement_of_the_functionals": {"shifts_whose_sign_they_agree_on": 4, "shifts_whose_sign_they_disagree_on": 0, "their_mean_span": "0.05 eV, or 5% of the shifts' mean size"}, "clean_face's_top_atoms'_binding_energies_in_r²SCAN_eV": ["O bonded to H and Si, 0.3 Å deep: 538.52", "O bonded to 2 Si, 1.3 Å deep: 538.13", "O bonded to 2 Si, 1.9 Å deep: 538.04", "O bonded to 2 Si, 2.9 Å deep: 537.98"], "structure": {"about": "In Å, with z along the outward normal. The atoms with lines are numbered, and the rest of the species and the slab's nearest atoms follow.", "cell_ang": [[12.857, 0.0, 0.0], [-2.052, 12.692, 0.0], [0.0, 0.0, 23.0]], "atoms": ["Al1 0.00 0.00 0.00", "F2 -1.63 0.24 -0.55", "C3 0.94 1.70 -0.11", "O4 0.67 -0.99 -1.55", "C 0.10 -1.34 1.40", "H -0.42 -2.26 1.13", "H -0.35 -1.00 2.33", "H 1.13 -1.62 1.64", "H 2.02 1.60 -0.06", "H 0.65 2.36 0.71", "H 0.71 2.25 -1.03", "H 0.69 -1.96 -1.50", "Si 0.94 -0.30 -3.06", "H -2.57 -0.89 -1.36", "H -2.60 1.60 -1.09", "O -0.36 0.58 -3.38", "O 1.08 -1.52 -4.09", "O 2.24 0.62 -2.93", "O -3.18 -1.50 -1.82", "O -3.21 2.25 -1.50", "O 0.95 4.03 -3.63", "O -1.55 3.87 -2.88", "O 0.99 -4.35 -1.95", "O 2.71 5.10 -1.92"]}, "run_times": ["the ground state of a slab in VASP, in PBEsol and then r²SCAN and then HSE06, with its answer to a field (122 atoms): 936 s on 16 vCPUs (AMD EPYC).", "a core hole of a slab in VASP, in PBEsol and then r²SCAN and then HSE06, 4 runs (122 atoms): 691 to 1,019 s each on 16 vCPUs (AMD EPYC, Intel Xeon)."]}